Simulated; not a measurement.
{"formula": "ZrTiMn4", "space_group": "C2/m", "property": "altermagnetism and spin splitting", "method": {"name": "r²SCAN", "program": "dft", "known_error": "Its classing of a given order agreed with a second analysis for all 137 antiferromagnets in our tests, so it is as sure as the calculated order and structure."}, "notes": ["The remaining notes are on the crystal's structure and ground state.", "A non-collinear magnetic order, of which none was calculated, may be lower.", "r²SCAN can give a metal moments that are too large, or that the real one lacks, and can choose the wrong order.", "r²SCAN's large moments on Mn made several metals' volumes over 5% too large in our tests."], "caution": "The crystal's structure or ground state is in some doubt; see the notes after the results.", "values": {"is_altermagnet": false, "largest_spin_moment_within_a_sphere_μB": 3.31}, "structure": {"cell": {"a": 8.752, "b": 5.193, "c": 8.153, "beta": 90.05}, "sites": [["Zr", "4i", 0.3415, 0, 0.076], ["Ti", "4i", 0.3452, 0, 0.437], ["Mn", "2a", 0, 0, 0], ["Mn", "2c", 0, 0, 0.5], ["Mn", "4i", 0.1728, 0, 0.7419], ["Mn", "8j", 0.0884, 0.2535, 0.2586]], "relaxed_in": "r²SCAN", "starting_structure": "a calculated one from the Materials Project"}, "ground_state": {"method": "r²SCAN", "program": "dft", "energy_above_hull_meV_per_atom": 9, "magnetic_order": "antiferromagnetic"}, "notes_on_the_results": {"notes": ["In the calculated order, spins are opposed in all of the Mn3–Mn4 pairs at 2.45 Å and in all of the Mn2–Mn3 pairs at 2.48 Å. An element's sites are numbered as they come in the structure. The real crystal's pattern can be another.", "It isn't an altermagnet, since a translation takes one spin's atoms to the other's, which makes the two spins' bands the same at every k-point. None of the orders that were searched is one.", "The remaining notes are on the crystal's structure and ground state.", "The crystal's relaxation began in space group P-3m1 with 12 atoms in the primitive cell, and didn't keep that symmetry.", "Against the structure on which the magnetic orders were first compared, the lowest one's relaxation strains the crystal by up to 2.7% and shifts atoms by up to 0.13 Å."]}}